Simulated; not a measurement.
{"formula": "Cu2Mn3Ti(PO4)6", "space_group": "P1", "property": "band gap and magnetic moments under pressure", "method": {"name": "r²SCAN+U (U = 1.7 eV on Mn and 1.4 eV on Ti), from cells of slightly less and more volume with the shape and atoms relaxed, at 0 K", "program": "dft", "known_error": "In our tests of r²SCAN on nine mostly stiff crystals without moments, the gap's dE/d ln V was on average 1.0 eV from the measured one and its dE/dP 7 meV per GPa, though a soft crystal's error per GPa can be many times that, and those tests say nothing of a magnet's slopes."}, "notes": ["The remaining notes are on the crystal's structure and ground state.", "r²SCAN binds monovalent Cu in oxides too weakly against divalent Cu and the metal, by about 0.1 eV for each Cu atom in our test against measurement. So it makes Cu₂O unstable against CuO and Cu, though the real one is stable.", "r²SCAN+U can choose the wrong magnetic order, or give one to a crystal that really has none.", "With a U, an order of the d orbitals can distort a crystal far more than it really does."], "caution": "Some of these results are doubtful; see the notes after them.", "values": {"gap_slope_with_pressure_meV_per_GPa": null, "gap_slope_with_log_volume_eV": null, "least_direct_gap_slope_with_log_volume_eV": null, "log_moment_slope_with_log_volume": null, "hydrostatic_bulk_modulus_GPa": null}, "structure": {"cell": {"a": 8.116, "b": 8.362, "c": 8.446, "alpha": 116.45, "beta": 92.67, "gamma": 118.23}, "sites": [["Cu", "1a", 0, 0, 0], ["Cu", "1a", 0.4876, 0.9843, 0.4869], ["Mn", "1a", 0.354, 0.2829, 0.6421], ["Mn", "1a", 0.6257, 0.6929, 0.3308], ["Mn", "1a", 0.8463, 0.2733, 0.1331], ["Ti", "1a", 0.1298, 0.6973, 0.8375], ["P", "1a", 0.0261, 0.7673, 0.2332], ["P", "1a", 0.2453, 0.5105, 0.4547], ["P", "1a", 0.4319, 0.198, 0.9504], ["P", "1a", 0.5567, 0.7819, 0.0241], ["P", "1a", 0.7261, 0.4535, 0.5061], ["P", "1a", 0.9483, 0.2026, 0.7446], ["O", "1a", 0.0221, 0.4374, 0.8208], ["O", "1a", 0.0511, 0.8132, 0.0711], ["O", "1a", 0.0919, 0.3476, 0.2555], ["O", "1a", 0.1045, 0.1632, 0.6823], ["O", "1a", 0.1743, 0.6231, 0.603], ["O", "1a", 0.2231, 0.0033, 0.9129], ["O", "1a", 0.2236, 0.9103, 0.3891], ["O", "1a", 0.2972, 0.3803, 0.4987], ["O", "1a", 0.3884, 0.798, 0.9603], ["O", "1a", 0.4187, 0.6925, 0.4455], ["O", "1a", 0.4386, 0.176, 0.7595], ["O", "1a", 0.4476, 0.3959, 0.0933], ["O", "1a", 0.5445, 0.8009, 0.2123], ["O", "1a", 0.5474, 0.589, 0.8778], ["O", "1a", 0.5536, 0.2723, 0.5178], ["O", "1a", 0.5918, 0.1658, 0.0041], ["O", "1a", 0.6701, 0.5791, 0.4603], ["O", "1a", 0.7514, 0.0557, 0.5879], ["O", "1a", 0.7645, 0.9835, 0.0693], ["O", "1a", 0.7983, 0.3376, 0.3592], ["O", "1a", 0.8782, 0.8178, 0.3031], ["O", "1a", 0.8804, 0.6153, 0.7024], ["O", "1a", 0.9266, 0.1631, 0.9101], ["O", "1a", 0.9462, 0.5295, 0.1484]], "relaxed_in": "r²SCAN+U (U = 1.7 eV on Mn and 1.4 eV on Ti)", "starting_structure": "a calculated one from the Materials Project"}, "ground_state": {"method": "r²SCAN+U", "program": "dft", "energy_above_hull_meV_per_atom": 49, "band_gap_eV": 0.51, "magnetic_order": "ferrimagnetic", "kind_of_order_is_decided_in_this_method": false}, "notes_on_the_results": {"notes": ["Under pressure the structure rearranges, with atoms moving by up to 0.16 Å, so the numbers that follow may be far off, and don't count as results. With 2% less and more volume (steps of 0.02 in ln V), and the shape and atoms relaxed, in the same magnetic order, the pressure changes by +1.75 and −2.08 GPa, which is a bulk modulus of 95.6 GPa. Each 1% of volume changes a by 0.20%, b by 0.35% and c by 0.36%, and the angles too. The r²SCAN+U gap changes by +65 meV when squeezed and by −24 meV when stretched. Those make no single slope. The squeezed side alone gives a dE/d ln V of −3.26 eV and the stretched side −1.18, and neither counts as a result. The least direct gap changes by +69 meV when squeezed and by −20 meV when stretched. Those make no single slope. The squeezed side alone gives a dE/d ln V of −3.47 eV and the stretched side −1.02, and neither counts as a result. The integral of the spin density's size, which is 0.38 μB per atom, changes by −0.18% when squeezed and by +0.43% when stretched, so d ln m/d ln V is 0.15. The net moment doesn't change.", "The remaining notes are on the crystal's structure and ground state.", "The crystal's relaxation began in space group R3 with 36 atoms in the primitive cell, and didn't keep that symmetry.", "The magnetic order is undecided, since the lowest states are too close to rank with confidence.", "The gap depends on the order: in r²SCAN+U and on the same k-points, another state, with opposed spins and no net moment, has a gap that is 0.15 eV wider.", "The crystal has moments on Cu, which has no U, and in our tests on such compounds the gap in r²SCAN+U was typically a third of HSE06's."]}, "run_times": {"this_property": ["r²SCAN+U relaxation in a fixed cell, 11 runs (36 atoms, 5×5×5 k-mesh, spin-polarised): from 12 min (8 steps) to 25 min (7 steps) on 16 vCPUs (Intel Xeon), summing to 3.0 h.", "r²SCAN+U single point with band energies, 3 runs (36 atoms, 5×5×5 k-mesh, spin-polarised): from 3.8 min (bands at 51 k-points) to 5.5 min (bands at 50 k-points) on 16 vCPUs (Intel Xeon), summing to 14 min.", "Together these used 52 vCPU-hours."]}}